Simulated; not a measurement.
{"material": "amorphous Ge₃₅As₂₈Se₃₇", "nominal_atomic_percent": {"As": 28.0, "Ge": 35.0, "Se": 37.0}, "how_its_cells_were_made": "A learned potential (a NEP) cooled 6 melts of about 100 atoms (starting temperature 1200 K) at 0.7 K/ps, under 0.3 GPa, and another, PET-MAD, annealed them. VASP, in r²SCAN+rVV10 without spin, then relaxed each glass's atoms and volume at 0 K. The melts were cooled under a load, which was chosen to bring six trial glasses near their measured densities. So fast a quench leaves more disorder than a real glass has, and the composition may really crystallise or unmix.", "cell": "Number 3 of 6. One cell's values scatter about the glass's.", "atoms_in_the_cell": {"As": 28, "Ge": 35, "Se": 37}, "structure": {"method": "A learned potential's quench, last relaxed in r²SCAN+rVV10 by our DFT code.", "cubic_cell_side_angstrom": 13.903, "positions_angstrom": {"As": [[7.55, 12.76, 8.82], [3.44, 6.11, 11.98], [1.24, 2.28, 8.22], [11.53, 3.82, 11.99], [11.13, 1.97, 8.9], [7.19, 13.69, 11.1], [0.5, 12.5, 0.4], [10.34, 10.66, 7.06], [5.79, 13.71, 1.3], [3.1, 10.32, 13.66], [6.26, 4.25, 7.72], [8.22, 8.3, 12.21], [5.33, 6.79, 10.5], [2.88, 4.26, 10.46], [7.27, 10.28, 13.46], [2.45, 11.71, 1.69], [8.77, 2.15, 9.64], [10.0, 12.14, 9.01], [4.5, 5.89, 8.3], [8.92, 12.57, 12.49], [6.37, 10.58, 9.38], [13.15, 13.57, 2.24], [1.2, 6.07, 8.12], [13.73, 6.38, 10.13], [4.98, 10.06, 3.15], [13.43, 6.0, 6.27], [8.51, 9.72, 10.16], [11.42, 3.32, 0.54]], "Ge": [[6.83, 6.91, 2.48], [9.96, 5.54, 3.47], [2.78, 1.02, 9.86], [3.48, 12.26, 7.69], [6.08, 11.51, 11.63], [5.02, 2.84, 10.96], [0.42, 1.79, 2.5], [10.71, 8.8, 12.7], [13.81, 2.93, 0.45], [7.13, 5.38, 5.71], [11.39, 0.78, 0.86], [3.95, 3.38, 1.7], [8.05, 0.14, 0.39], [5.23, 9.49, 0.76], [0.7, 0.05, 7.31], [6.33, 12.09, 3.14], [1.55, 7.65, 11.39], [2.21, 3.08, 12.43], [12.23, 4.89, 2.52], [6.64, 1.41, 4.94], [8.48, 4.76, 9.76], [4.84, 2.4, 6.62], [1.74, 9.78, 3.26], [13.33, 3.45, 6.39], [9.74, 2.17, 11.83], [8.03, 7.72, 5.93], [13.13, 10.45, 0.81], [8.2, 11.67, 6.11], [12.5, 8.33, 9.31], [13.55, 7.22, 3.1], [0.24, 8.46, 13.51], [9.12, 8.75, 7.98], [7.06, 8.93, 3.93], [1.69, 8.49, 7.97], [10.66, 0.06, 7.47]], "Se": [[13.18, 10.03, 3.18], [13.55, 9.65, 7.58], [11.96, 9.96, 10.98], [5.19, 8.08, 7.46], [9.59, 0.07, 2.18], [10.77, 10.52, 0.45], [4.16, 2.05, 13.34], [4.74, 0.64, 8.36], [5.45, 5.65, 4.02], [8.5, 10.88, 3.56], [3.32, 8.85, 6.21], [1.44, 4.71, 0.15], [2.61, 9.3, 10.04], [6.04, 1.96, 2.42], [2.6, 3.25, 6.51], [5.47, 13.13, 5.05], [9.16, 0.03, 5.62], [3.92, 12.17, 12.34], [1.58, 7.73, 1.54], [5.26, 7.12, 0.7], [0.37, 1.58, 12.41], [2.68, 1.65, 2.99], [10.66, 7.04, 8.56], [11.0, 0.07, 12.35], [8.82, 3.95, 4.85], [6.48, 4.89, 11.46], [11.22, 3.87, 7.51], [1.25, 6.19, 4.59], [12.52, 2.81, 3.88], [8.1, 2.42, 13.54], [1.46, 12.82, 9.35], [10.11, 7.63, 4.64], [9.73, 5.35, 11.92], [2.16, 12.99, 5.75], [12.59, 13.34, 6.23], [12.17, 7.05, 13.5], [8.65, 5.83, 1.47]]}}, "density": {"method": "The volume that VASP's r²SCAN+rVV10 gave after the learned potential's quench.", "known_error": "It was about 4% under the measured density in 32 chalcogenide glasses and films.", "g_per_cm3": 4.67}, "thermal_conductivity": {"method": "Calculated by the harmonic theory of Allen and Feldman, in r²SCAN+rVV10 without spin, by our plane-wave PAW DFT code. That relaxed the cell's atoms again at its volume, to 0.003 eV/Å, and found its force constants by perturbation theory, at 300 eV and Γ. They were interpolated to 4×4×4 wavevectors. The long-ranged forces of the Born charges are left out in this cell, where the filled and empty levels at that k-point, which may be a defect's, lie within 0.5 eV, and the levels there are smeared by 0.05 eV. A mode's diffusivity sums its couplings to the others by the heat flux, and we gave that sum's delta function a Gaussian's standard deviation of 0.45 meV, which is four spacings of the lower half of the modes. The modes have Bose–Einstein statistics, and the structure is frozen at every temperature. Anharmonicity, the long free paths of sound waves, any electrons' heat and a film's interfaces are left out.", "known_error": "It usually reads low, and it failed its check on changes. For about 35 chalcogenide glasses and films at room temperature, it gave a median of about 0.75 of the measured value, and 0.6 to 1.15 for eight in ten. Most bulk selenides read about 0.7, as did Ge₂Sb₂Te₅, the best-measured film, while one laboratory's films and two Te-rich glasses mostly read high. It followed the changes among bulk Ge–Ga–Se glasses, but among like tellurides it did worse than assuming none. Other temperatures are unchecked, and many such glasses soften or crystallise below 600 K.", "cautions": ["Some of these results are doubtful; see the notes after them."], "at_300_k_w_per_m_k": 0.174, "along_x_y_and_z_at_300_k_w_per_m_k": [0.193, 0.161, 0.168], "by_temperature_w_per_m_k": {"100 K": 0.156, "150 K": 0.166, "200 K": 0.17, "250 K": 0.173, "300 K": 0.174, "400 K": 0.175, "500 K": 0.176, "600 K": 0.176}, "notes_on_the_results": {"cautions": ["In this cell, some interpolated modes away from Γ are imaginary, and are left out."]}}, "run_times": ["r²SCAN+rVV10 relaxation, perturbation theory and Allen–Feldman sums in our DFT code (100 atoms): 854 s on 16 vCPUs (AMD EPYC)."]}